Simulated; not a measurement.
{"material": "amorphous SiO₂/largely crystalline HfO₂ with an oxide layer of 75% Sr and 25% Tc", "family": "dipole layers between amorphous silica and largely crystalline hafnia", "design": {"dopant": "Tc", "codopant": "Sr", "share": 75}, "added_cations_1e14_per_cm2": {"Sr": 5.44, "Tc": 1.81}, "method": "Learned potentials made this structure. NEP89 quenched the two films, and PET-MAD relaxed them, and then, with every mass set to 25 u, melted the middle of the stack at 5000 K, held it at 3200 K for 4.5 ps, cooled it to 1400 K in 9 ps and then to 100 K, and relaxed it. r²SCAN at 500 eV (PAW, Γ point, dipole correction) then relaxed it for up to 12 steps, towards 0.12 eV/Å. Atoms tagged 0 stayed where the potentials put them, and those tagged 2 moved as one body. The undoped stacks' and crystalline oxides' values were calculated beforehand in the DFT code, with the same PAW files. A threshold shift is the vacuum step of a blank, which is the same stack with a layer of HfO₂, less this stack's. In trials with Tc alone, no chain of bonds joined the silica to the hafnia in 8 of 11 cells. The shift of such a cell is that of two separate faces with the oxide between them, and not of a bonded gate stack.", "check_against_measurements": "This method missed its check: for six elements, differences between mean shifts were 0.32 V off, where 0.25 was allowed and predicting no change gives 0.44. That supports a large change's direction, and not its size. The other quantities are unchecked. Measured with Sr alone, in other stacks: the most negative of five caps of unknown dose (Kirsch et al., Applied Physics Letters, 2008), whose shifts were 0.25 to 0.6 V in size (Sivasubramani et al., VLSI Symposium 2007). No measured shift was compared for Tc.", "limits": "There is no silicon channel, gate metal or fixed charge, and the layer was put at the interface by hand. The potentials have no explicit long-range electrostatics. PET-MAD's energies favour large dipoles more than r²SCAN's do, so it probably exaggerates differences between layers. The slab's free faces can set its gap. The melt's height is fixed by an assumed volume for each oxide, which the added thickness mostly repeats.", "note": "This is one small glass. Its step scatters from glass to glass by 0.6 to 1.2 V, depending on the layer, so only the mean of many is a prediction. A state's shares are as the DFT code divides it among the atoms, and another division would give other shares.", "zero_of_the_shifts": "The blank only adds HfO₂ to HfO₂, which should shift nothing, yet its vacuum step lies 0.26 ± 0.05 V from that of the stack with no layer, for an unknown cause. So the zero of these shifts is unsure by about that much, and those from the blank were mostly more negative than the measured ones.", "threshold_shift_of_all_cells_V": {"mean": -0.883, "standard_error": 0.09, "cells": 110, "mean_from_the_stack_with_no_layer": -0.602}, "r2SCAN": {"vacuum_step_hafnia_less_silica_eV": -1.705, "slab_gap_eV": 0.514, "highest_filled_state_shares": {"O": 0.93, "Si": 0.07, "Hf": 0.0, "Sr": 0.0, "Tc": 0.0}, "lowest_empty_state_shares": {"O": 0.46, "Si": 0.02, "Hf": 0.0, "Sr": 0.01, "Tc": 0.51}, "threshold_shift_V": 0.323, "largest_force_left_eV_per_angstrom": 0.196, "dopants": {"Sr": {"effective_coordination_number": 5.24, "oxygen_bond_angstrom": 2.537, "share_of_its_oxygens_on_Si": 0.3, "share_of_its_oxygens_on_Hf": 0.61}, "Tc": {"effective_coordination_number": 4.18, "oxygen_bond_angstrom": 1.744, "share_of_its_oxygens_on_Si": 0.33, "share_of_its_oxygens_on_Hf": 0.11}}, "Si_O_Si_bridges": 44, "oxygens_on_one_Si": 8, "O_O_bonds": 0}, "structure_from_the_learned_potentials": {"cell_angstrom": [10.5, 10.5, 30.0], "elements": "O O O O O O O O Si O Si O O O Si O Si O O Si O Si O O Si Si Si O O O Si O O O Si O Si O O O Si O O O O O O O O Si Si Si Si O Si O O O O Si O O Si O Si O Si O O O Si Si Hf O O Hf Hf O O O O Hf O O O O O Hf O Hf O O O O Hf O O Hf O Hf O Hf O O O O O O Hf O O O O Hf Hf Hf O Hf O O Hf O O O Hf O Hf O O O Hf Hf O O Hf O Hf O O O Hf O Hf O O Sr O O O O O O O O Sr Tc O Sr Sr O O Sr Sr O Tc", "tags": "001010101101101100101000000111100101010101101000101000101111001110101011212122221212212111121121211212122211222212112122112122122122112111121211111111111111111111111", "positions_angstrom": [[5.346, 7.885, 5.587], [6.791, 5.822, 5.988], [7.975, 10.381, 11.066], [0.037, 2.566, 6.803], [5.908, 6.141, 13.004], [3.437, 4.273, 8.222], [8.127, 2.166, 12.527], [1.665, 0.792, 5.835], [3.262, 8.692, 11.25], [5.604, 2.524, 7.9], [1.586, 2.216, 6.597], [7.818, 5.16, 10.413], [9.412, 8.36, 10.523], [2.336, 8.826, 7.333], [6.81, 1.914, 8.592], [1.571, 3.359, 9.841], [7.77, 0.373, 6.436], [4.191, 5.452, 5.963], [5.661, 4.39, 17.115], [1.474, 7.513, 7.81], [4.171, 1.504, 12.722], [8.383, 5.905, 6.257], [7.542, 0.557, 8.031], [5.347, 9.317, 7.783], [9.937, 8.491, 6.047], [5.214, 8.133, 8.898], [2.143, 9.734, 5.972], [0.039, 3.792, 12.013], [4.352, 8.278, 12.41], [3.924, 8.111, 9.867], [8.339, 1.443, 11.091], [5.153, 6.782, 7.982], [8.458, 3.424, 8.122], [1.697, 1.822, 11.877], [2.932, 2.97, 9.037], [3.214, 10.289, 11.046], [5.375, 6.476, 6.385], [8.522, 4.857, 12.77], [8.534, 5.994, 7.882], [1.696, 8.257, 11.568], [9.028, 3.075, 6.624], [7.146, 8.252, 12.232], [9.954, 4.631, 9.767], [8.937, 9.77, 6.136], [10.353, 6.346, 11.642], [9.098, 7.178, 5.51], [3.725, 9.862, 5.531], [1.899, 6.135, 7.03], [7.234, 2.132, 10.118], [8.52, 4.809, 8.992], [5.814, 7.818, 13.065], [2.922, 4.879, 6.791], [5.168, 9.394, 6.155], [10.449, 7.977, 7.501], [7.82, 8.775, 10.833], [0.84, 8.941, 5.268], [6.659, 8.344, 9.73], [9.87, 1.721, 10.563], [6.417, 3.774, 13.889], [0.623, 2.712, 10.954], [6.382, 10.398, 5.722], [2.355, 1.893, 7.983], [0.386, 7.579, 10.75], [3.802, 2.215, 10.197], [4.189, 1.663, 14.337], [8.192, 1.866, 5.927], [3.22, 1.343, 11.444], [2.261, 3.598, 5.999], [1.243, 7.225, 9.394], [8.988, 4.465, 5.772], [9.417, 5.015, 11.35], [8.013, 3.503, 13.477], [3.872, 2.439, 24.307], [0.41, 5.581, 15.233], [2.582, 4.192, 24.677], [5.381, 7.767, 19.311], [1.206, 4.191, 23.207], [0.084, 9.441, 22.911], [7.864, 5.934, 22.716], [7.858, 9.436, 22.716], [4.221, 5.587, 19.387], [3.868, 9.439, 24.308], [4.338, 1.145, 17.597], [5.337, 5.94, 22.909], [5.022, 7.689, 24.728], [6.642, 4.219, 21.022], [2.61, 9.439, 22.724], [5.711, 4.222, 19.092], [1.544, 6.237, 18.888], [2.43, 1.728, 17.048], [9.779, 6.723, 17.554], [7.828, 7.688, 24.669], [9.467, 9.416, 18.921], [3.95, 5.821, 14.583], [1.205, 7.692, 23.209], [0.818, 0.658, 17.17], [2.577, 0.689, 24.679], [2.849, 9.443, 20.607], [1.381, 7.691, 21.069], [3.874, 5.939, 24.305], [9.132, 4.301, 20.33], [6.457, 4.19, 23.202], [6.654, 9.498, 19.053], [10.269, 7.692, 24.732], [5.024, 4.19, 24.73], [2.58, 7.692, 24.68], [1.842, 3.547, 16.597], [1.812, 4.199, 21.006], [9.117, 9.439, 24.3], [2.614, 5.943, 22.724], [0.086, 2.441, 22.911], [5.333, 9.441, 22.912], [1.709, 2.176, 18.991], [9.118, 2.44, 24.301], [5.305, 0.744, 19.38], [0.169, 0.619, 19.139], [5.02, 0.69, 24.732], [2.724, 2.332, 20.678], [7.827, 0.692, 24.665], [10.267, 0.69, 24.729], [0.256, 7.838, 19.296], [6.892, 6.07, 18.975], [7.83, 4.192, 24.678], [6.699, 7.721, 21.06], [6.45, 0.691, 23.2], [7.86, 2.448, 22.717], [8.057, 9.459, 20.509], [0.089, 5.942, 22.916], [10.271, 4.188, 24.731], [1.41, 0.653, 21.039], [1.203, 0.691, 23.207], [9.118, 5.938, 24.303], [6.713, 0.72, 21.02], [9.223, 0.641, 20.78], [6.452, 7.691, 23.199], [3.924, 7.683, 20.792], [2.669, 6.044, 20.581], [3.958, 0.651, 20.89], [1.517, 9.37, 19.101], [2.612, 2.437, 22.725], [7.987, 5.891, 20.657], [5.334, 2.441, 22.911], [8.183, 2.38, 20.422], [9.226, 7.506, 20.546], [3.965, 4.497, 12.109], [0.723, 3.104, 14.366], [4.975, 7.448, 17.38], [4.072, 3.305, 14.58], [5.848, 8.166, 14.618], [4.202, 9.462, 19.061], [2.814, 1.136, 15.066], [4.36, 2.852, 19.717], [1.301, 8.06, 16.067], [5.452, 0.949, 14.976], [6.755, 6.48, 16.21], [4.802, 4.746, 13.52], [8.752, 3.181, 14.871], [0.238, 4.105, 18.492], [4.408, 9.479, 16.131], [9.408, 2.151, 18.786], [6.764, 2.348, 18.906], [6.798, 2.392, 16.301], [3.35, 5.525, 16.978], [9.137, 7.723, 15.048], [10.428, 7.064, 15.928]]}, "structure_after_r2SCAN": {"cell_angstrom": [10.5, 10.5, 30.0], "elements": "O O O O O O O O Si O Si O O O Si O Si O O Si O Si O O Si Si Si O O O Si O O O Si O Si O O O Si O O O O O O O O Si Si Si Si O Si O O O O Si O O Si O Si O Si O O O Si Si Hf O O Hf Hf O O O O Hf O O O O O Hf O Hf O O O O Hf O O Hf O Hf O Hf O O O O O O Hf O O O O Hf Hf Hf O Hf O O Hf O O O Hf O Hf O O O Hf Hf O O Hf O Hf O O O Hf O Hf O O Sr O O O O O O O O Sr Tc O Sr Sr O O Sr Sr O Tc", "tags": "001010101101101100101000000111100101010101101000101000101111001110101011212122221212212111121121211212122211222212112122112122122122112111121211111111111111111111111", "positions_angstrom": [[5.346, 7.885, 5.587], [6.791, 5.822, 5.988], [7.98, 10.369, 11.09], [0.037, 2.566, 6.803], [5.731, 6.085, 12.66], [3.437, 4.273, 8.222], [8.137, 2.177, 12.512], [1.665, 0.792, 5.835], [3.249, 8.689, 11.23], [5.615, 2.542, 7.882], [1.586, 2.216, 6.597], [7.814, 5.102, 10.424], [9.421, 8.353, 10.501], [2.336, 8.826, 7.333], [6.809, 1.916, 8.58], [1.559, 3.371, 9.814], [7.77, 0.373, 6.436], [4.191, 5.452, 5.963], [5.463, 4.087, 16.894], [1.474, 7.513, 7.81], [4.161, 1.428, 12.655], [8.383, 5.905, 6.257], [7.542, 0.557, 8.031], [5.347, 9.317, 7.783], [9.937, 8.491, 6.047], [5.214, 8.133, 8.898], [2.143, 9.734, 5.972], [-0.013, 3.771, 11.952], [4.354, 8.348, 12.41], [3.936, 8.088, 9.876], [8.323, 1.435, 11.072], [5.153, 6.782, 7.982], [8.458, 3.424, 8.122], [1.667, 1.817, 11.826], [2.932, 2.97, 9.037], [3.138, 10.272, 10.968], [5.375, 6.476, 6.385], [8.522, 4.885, 12.776], [8.534, 5.994, 7.882], [1.704, 8.222, 11.574], [9.028, 3.075, 6.624], [7.166, 8.205, 12.193], [9.969, 4.692, 9.735], [8.937, 9.77, 6.136], [10.346, 6.345, 11.643], [9.098, 7.178, 5.51], [3.725, 9.862, 5.531], [1.899, 6.135, 7.03], [7.201, 2.113, 10.117], [8.52, 4.809, 8.992], [5.812, 7.742, 12.953], [2.922, 4.879, 6.791], [5.168, 9.394, 6.155], [10.449, 7.977, 7.501], [7.835, 8.768, 10.806], [0.84, 8.941, 5.268], [6.666, 8.348, 9.714], [9.842, 1.716, 10.511], [6.334, 3.802, 13.739], [0.597, 2.704, 10.895], [6.382, 10.398, 5.722], [2.355, 1.893, 7.983], [0.391, 7.568, 10.744], [3.796, 2.196, 10.172], [4.068, 1.636, 14.263], [8.192, 1.866, 5.927], [3.187, 1.314, 11.393], [2.261, 3.598, 5.999], [1.248, 7.227, 9.392], [8.988, 4.465, 5.772], [9.409, 5.021, 11.328], [7.959, 3.53, 13.434], [3.494, 2.169, 24.036], [0.674, 5.596, 14.892], [2.205, 3.922, 24.406], [4.996, 7.455, 19.099], [0.828, 3.921, 22.936], [-0.294, 9.171, 22.64], [7.486, 5.664, 22.446], [7.481, 9.166, 22.445], [3.869, 5.354, 19.122], [3.491, 9.169, 24.037], [3.893, 0.778, 17.415], [4.959, 5.67, 22.638], [4.645, 7.419, 24.457], [6.284, 3.941, 20.75], [2.232, 9.169, 22.454], [5.335, 3.935, 18.856], [1.145, 5.975, 18.594], [2.072, 1.44, 16.833], [9.763, 7.02, 16.876], [7.45, 7.418, 24.398], [9.074, 9.176, 18.65], [3.882, 5.793, 14.361], [0.828, 7.422, 22.938], [0.421, 0.416, 16.848], [2.2, 0.419, 24.408], [2.456, 9.171, 20.35], [0.993, 7.439, 20.771], [3.496, 5.669, 24.034], [8.78, 4.008, 20.074], [6.08, 3.92, 22.931], [6.291, 9.244, 18.78], [9.891, 7.422, 24.461], [4.647, 3.92, 24.459], [2.202, 7.422, 24.41], [1.584, 3.32, 16.435], [1.426, 3.933, 20.716], [8.739, 9.169, 24.029], [2.236, 5.673, 22.453], [-0.291, 2.171, 22.64], [4.955, 9.171, 22.641], [1.288, 1.888, 18.738], [8.741, 2.17, 24.03], [4.92, 0.444, 19.149], [-0.24, 0.367, 18.838], [4.642, 0.42, 24.461], [2.329, 2.054, 20.417], [7.449, 0.422, 24.394], [9.889, 0.42, 24.458], [-0.095, 7.612, 18.962], [6.575, 5.785, 18.721], [7.452, 3.922, 24.407], [6.342, 7.449, 20.785], [6.072, 0.421, 22.929], [7.483, 2.178, 22.446], [7.677, 9.194, 20.233], [-0.288, 5.672, 22.645], [9.894, 3.918, 24.46], [1.023, 0.379, 20.773], [0.826, 0.421, 22.936], [8.741, 5.668, 24.032], [6.344, 0.43, 20.771], [8.849, 0.403, 20.49], [6.075, 7.421, 22.928], [3.528, 7.393, 20.568], [2.268, 5.783, 20.301], [3.567, 0.387, 20.633], [1.145, 9.142, 18.805], [2.234, 2.167, 22.454], [7.654, 5.61, 20.402], [4.956, 2.171, 22.641], [7.798, 2.115, 20.175], [8.864, 7.204, 20.18], [3.853, 4.367, 11.945], [0.655, 2.99, 14.206], [4.713, 7.166, 17.143], [3.937, 3.295, 14.402], [5.897, 7.916, 14.533], [3.848, 9.142, 18.859], [2.628, 1.111, 14.844], [3.932, 2.612, 19.425], [1.805, 7.918, 15.83], [5.301, 0.933, 14.969], [6.608, 6.19, 16.193], [4.719, 4.7, 13.327], [8.641, 3.229, 14.864], [-0.076, 3.821, 18.254], [4.253, 9.215, 15.897], [8.965, 1.892, 18.439], [6.36, 2.055, 18.701], [6.914, 2.1, 16.279], [3.106, 5.266, 16.662], [9.982, 8.026, 14.255], [10.808, 7.181, 15.438]]}, "run_times": ["melt and quench of 2 cells with the learned potential PET-MAD, 64 runs (165 atoms): 2,570 to 5,866 s each on 4 vCPUs (AMD EPYC, Intel Xeon).", "r²SCAN relaxation, 127 runs (165 atoms): 171 to 1,228 s each on 16 vCPUs (AMD EPYC, Intel Xeon).", "HSE06 single point, 4 runs (165 atoms): 699 to 2,235 s each on 16 vCPUs (AMD EPYC, Intel Xeon)."]}